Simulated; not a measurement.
{"material": "amorphous Ca₀.₆Si₀.₄O₁.₄ on GaN", "family": "amorphous insulators on GaN and silicon carbide", "design": {"channel": "GaN", "host": "Ca", "guest": "Si", "share": 0.4, "nitrogen": 0}, "what": "one periodic stack of amorphous Ca₀.₆Si₀.₄O₁.₄ and GaN(0001), with two interfaces", "formula": "Ca30Ga120H18N120O79Si20", "method": "Quenched from the melt with the learned potential PET-MAD, and partly relaxed in r²SCAN with the channel's inner planes held. The barriers use this stack's line-up, HSE06 edges for the channel, and dielectric-dependent PBE0 edges for the vibrating glass. The channel is two mirrored halves, whose backs are capped with hydrogen and face each other across a gap.", "check_against_measurements": {"summary": "Barriers for holes were compared with 18 photoemission values from three groups, mostly of simple oxides on GaN. A change of insulator within one group's values was 0.63 eV off, against 1.03 eV for predicting no change, but among the metal oxides alone it was hardly better than predicting no change. Barriers for electrons failed the same check (1.6 eV off, no better than no change), and oxynitrides, the interface's own dipole and the other properties are unchecked.", "properties": {"barrier for holes": {"bar": "missed, with an error in a change of 0.63 eV, where 0.5 was allowed and predicting no change gives 1.03", "least_change_taken_as_resolved": "0.65 eV"}}, "failed": {"barrier for electrons": "an error in a change of 1.63 eV, against a bar of 0.50 and 1.60 for predicting no change"}}, "known_limit": "Against 12 measured cases on GaN and SiC, ten of this method's conduction edges were within about 0.8 eV, as often high as low. MgO's was about 3 eV too low, and that of an oxide of Al and Ti 1.5 eV too high. So a change in the barrier for electrons between insulators was no better than predicting none.", "caveats": ["By our own rule, a cell is partly crystallised if its cations' strongest Bragg peak is over half a perfect crystal's. Glassy ones have 0.15 to 0.4 of it, and some lie between.", "The hybrid's gaps of these glasses can miss those of real films by about 2 eV either way. Silica's is 9.9 eV against a measured 8.9 (Afanas'ev and Stesmans, 2000), and MgO's barriers on GaN are 2.3 eV for holes and 0.1 for electrons, against a measured 1.2 and 2.8 (Supardan and colleagues, 2019)."], "quench_ps": 13.8, "partly_crystallised": false, "strongest_bragg_peak_of_the_cations": 0.131, "barriers_ev": {"electrons": 3.4, "holes": 0.222}, "r2scan_gap_at_one_k_point_ev": 0.934, "largest_force_left_ev_angstrom": 0.076, "structure_from_learned_potential": {"lattice_angstrom": [[9.567, 5.524, 0.0], [-9.567, 5.524, 0.0], [0.0, 0.0, 49.628]], "sites_fractional": [["Ga", 0.0046, 0.522, 0.5649], ["Ga", 0.1524, 0.8148, 0.564], ["Ga", 0.9968, 0.9999, 0.5646], ["Ga", 0.1639, 0.3372, 0.5636], ["Ga", 0.3353, 0.6645, 0.5647], ["Ga", 0.3304, 0.1645, 0.5654], ["Ga", 0.4933, 0.4965, 0.5664], ["Ga", 0.6644, 0.8313, 0.5644], ["Ga", 0.4938, 0.9992, 0.5661], ["Ga", 0.6603, 0.3333, 0.5653], ["Ga", 0.8398, 0.6697, 0.5692], ["Ga", 0.83, 0.1694, 0.5577], ["N", 0.1772, 0.6661, 0.5494], ["N", 0.3232, 0.9915, 0.5534], ["N", 0.1635, 0.1673, 0.5534], ["N", 0.332, 0.4991, 0.5508], ["N", 0.5004, 0.8365, 0.5534], ["N", 0.4945, 0.3314, 0.5521], ["N", 0.6657, 0.6632, 0.5538], ["N", 0.8315, 0.0022, 0.5516], ["N", 0.6606, 0.1656, 0.5522], ["N", 0.8263, 0.499, 0.5534], ["N", 0.9957, 0.835, 0.552], ["N", 0.9955, 0.3416, 0.5531], ["Ga", 0.1686, 0.6668, 0.5115], ["Ga", 0.3315, 0.9984, 0.5134], ["Ga", 0.1668, 0.1665, 0.5131], ["Ga", 0.3344, 0.5009, 0.5124], ["Ga", 0.4995, 0.8335, 0.5133], ["Ga", 0.499, 0.3339, 0.5131], ["Ga", 0.6668, 0.6649, 0.514], ["Ga", 0.8332, 0.9983, 0.5118], ["Ga", 0.6637, 0.1666, 0.5121], ["Ga", 0.832, 0.5005, 0.5136], ["Ga", 0.9987, 0.8325, 0.5129], ["Ga", 0.0016, 0.3368, 0.5123], ["N", 0.0, 0.5, 0.5001], ["N", 0.1667, 0.8333, 0.5001], ["N", 0.0, 0.0, 0.5001], ["N", 0.1667, 0.3333, 0.5001], ["N", 0.3333, 0.6667, 0.5001], ["N", 0.3333, 0.1667, 0.5001], ["N", 0.5, 0.5, 0.5001], ["N", 0.6667, 0.8333, 0.5001], ["N", 0.5, 0.0, 0.5001], ["N", 0.6667, 0.3333, 0.5001], ["N", 0.8333, 0.6667, 0.5001], ["N", 0.8333, 0.1667, 0.5001], ["Ga", 0.0, 0.5, 0.4607], ["Ga", 0.1667, 0.8333, 0.4607], ["Ga", 0.0, 0.0, 0.4607], ["Ga", 0.1667, 0.3333, 0.4607], ["Ga", 0.3333, 0.6667, 0.4607], ["Ga", 0.3333, 0.1667, 0.4607], ["Ga", 0.5, 0.5, 0.4607], ["Ga", 0.6667, 0.8333, 0.4607], ["Ga", 0.5, 0.0, 0.4607], ["Ga", 0.6667, 0.3333, 0.4607], ["Ga", 0.8333, 0.6667, 0.4607], ["Ga", 0.8333, 0.1667, 0.4607], ["N", 0.1667, 0.6667, 0.4478], ["N", 0.3333, 1.0, 0.4478], ["N", 0.1667, 0.1667, 0.4478], ["N", 0.3333, 0.5, 0.4478], ["N", 0.5, 0.8333, 0.4478], ["N", 0.5, 0.3333, 0.4478], ["N", 0.6667, 0.6667, 0.4478], ["N", 0.8333, 1.0, 0.4478], ["N", 0.6667, 0.1667, 0.4478], ["N", 0.8333, 0.5, 0.4478], ["N", 0.0, 0.8333, 0.4478], ["N", 1.0, 0.3333, 0.4478], ["Ga", 0.1667, 0.6667, 0.4084], ["Ga", 0.3333, 1.0, 0.4084], ["Ga", 0.1667, 0.1667, 0.4084], ["Ga", 0.3333, 0.5, 0.4084], ["Ga", 0.5, 0.8333, 0.4084], ["Ga", 0.5, 0.3333, 0.4084], ["Ga", 0.6667, 0.6667, 0.4084], ["Ga", 0.8333, 1.0, 0.4084], ["Ga", 0.6667, 0.1667, 0.4084], ["Ga", 0.8333, 0.5, 0.4084], ["Ga", 0.0, 0.8333, 0.4084], ["Ga", 1.0, 0.3333, 0.4084], ["N", 0.0, 0.5, 0.3955], ["N", 0.1667, 0.8333, 0.3955], ["N", 0.0, 0.0, 0.3955], ["N", 0.1667, 0.3333, 0.3955], ["N", 0.3333, 0.6667, 0.3955], ["N", 0.3333, 0.1667, 0.3955], ["N", 0.5, 0.5, 0.3955], ["N", 0.6667, 0.8333, 0.3955], ["N", 0.5, 0.0, 0.3955], ["N", 0.6667, 0.3333, 0.3955], ["N", 0.8333, 0.6667, 0.3955], ["N", 0.8333, 0.1667, 0.3955], ["Ga", 0.0, 0.5, 0.356], ["Ga", 0.1667, 0.8333, 0.356], ["Ga", 0.0, 0.0, 0.356], ["Ga", 0.1667, 0.3333, 0.356], ["Ga", 0.3333, 0.6667, 0.356], ["Ga", 0.3333, 0.1667, 0.356], ["Ga", 0.5, 0.5, 0.356], ["Ga", 0.6667, 0.8333, 0.356], ["Ga", 0.5, 0.0, 0.356], ["Ga", 0.6667, 0.3333, 0.356], ["Ga", 0.8333, 0.6667, 0.356], ["Ga", 0.8333, 0.1667, 0.356], ["N", 0.1667, 0.6667, 0.3431], ["N", 0.3333, 1.0, 0.3431], ["N", 0.1667, 0.1667, 0.3431], ["N", 0.3333, 0.5, 0.3431], ["N", 0.5, 0.8333, 0.3431], ["N", 0.5, 0.3333, 0.3431], ["N", 0.6667, 0.6667, 0.3431], ["N", 0.8333, 1.0, 0.3431], ["N", 0.6667, 0.1667, 0.3431], ["N", 0.8333, 0.5, 0.3431], ["N", 0.0, 0.8333, 0.3431], ["N", 1.0, 0.3333, 0.3431], ["H", 0.3333, 1.0, 0.3226], ["H", 0.1667, 0.1667, 0.3226], ["H", 0.3333, 0.5, 0.3226], ["H", 0.5, 0.8333, 0.3226], ["H", 0.6667, 0.6667, 0.3226], ["H", 0.6667, 0.1667, 0.3226], ["H", 0.8333, 0.5, 0.3226], ["H", 0.0, 0.8333, 0.3226], ["H", 1.0, 0.3333, 0.3226], ["Ga", 0.0025, 0.4999, 0.0021], ["Ga", 0.1671, 0.8295, 0.9993], ["Ga", 0.0034, 0.0009, 0.001], ["Ga", 0.1704, 0.3344, 0.0015], ["Ga", 0.3327, 0.6661, 0.9988], ["Ga", 0.3384, 0.1671, 0.9982], ["Ga", 0.5018, 0.4977, 0.0005], ["Ga", 0.6664, 0.8306, 0.9992], ["Ga", 0.5023, 0.9993, 0.9989], ["Ga", 0.6681, 0.3319, 0.0019], ["Ga", 0.8323, 0.6664, 0.0], ["Ga", 0.8364, 0.165, 0.0014], ["N", 0.1685, 0.6669, 0.0139], ["N", 0.3331, 0.9973, 0.0117], ["N", 0.1726, 0.1659, 0.0131], ["N", 0.3366, 0.5022, 0.0124], ["N", 0.5005, 0.8324, 0.0116], ["N", 0.5007, 0.332, 0.0134], ["N", 0.6669, 0.6662, 0.0136], ["N", 0.833, 0.9958, 0.0129], ["N", 0.6694, 0.1638, 0.0135], ["N", 0.8345, 0.5012, 0.0128], ["N", 0.0016, 0.8324, 0.012], ["N", 0.0016, 0.333, 0.014], ["Ga", 0.1676, 0.6674, 0.0526], ["Ga", 0.3333, 0.9999, 0.0515], ["Ga", 0.1683, 0.1665, 0.0523], ["Ga", 0.3341, 0.501, 0.0521], ["Ga", 0.5001, 0.8334, 0.0516], ["Ga", 0.4994, 0.3329, 0.0525], ["Ga", 0.6667, 0.6668, 0.0524], ["Ga", 0.8328, 0.9988, 0.0524], ["Ga", 0.6668, 0.1656, 0.0526], ["Ga", 0.8334, 0.5005, 0.0525], ["Ga", 0.0005, 0.8331, 0.052], ["Ga", 0.0002, 0.3332, 0.0529], ["N", 0.0, 0.5, 0.0652], ["N", 0.1667, 0.8333, 0.0652], ["N", 0.0, 0.0, 0.0652], ["N", 0.1667, 0.3333, 0.0652], ["N", 0.3333, 0.6667, 0.0652], ["N", 0.3333, 0.1667, 0.0652], ["N", 0.5, 0.5, 0.0652], ["N", 0.6667, 0.8333, 0.0652], ["N", 0.5, 0.0, 0.0652], ["N", 0.6667, 0.3333, 0.0652], ["N", 0.8333, 0.6667, 0.0652], ["N", 0.8333, 0.1667, 0.0652], ["Ga", 0.0, 0.5, 0.1047], ["Ga", 0.1667, 0.8333, 0.1047], ["Ga", 0.0, 0.0, 0.1047], ["Ga", 0.1667, 0.3333, 0.1047], ["Ga", 0.3333, 0.6667, 0.1047], ["Ga", 0.3333, 0.1667, 0.1047], ["Ga", 0.5, 0.5, 0.1047], ["Ga", 0.6667, 0.8333, 0.1047], ["Ga", 0.5, 0.0, 0.1047], ["Ga", 0.6667, 0.3333, 0.1047], ["Ga", 0.8333, 0.6667, 0.1047], ["Ga", 0.8333, 0.1667, 0.1047], ["N", 0.1667, 0.6667, 0.1176], ["N", 0.3333, 1.0, 0.1176], ["N", 0.1667, 0.1667, 0.1176], ["N", 0.3333, 0.5, 0.1176], ["N", 0.5, 0.8333, 0.1176], ["N", 0.5, 0.3333, 0.1176], ["N", 0.6667, 0.6667, 0.1176], ["N", 0.8333, 1.0, 0.1176], ["N", 0.6667, 0.1667, 0.1176], ["N", 0.8333, 0.5, 0.1176], ["N", 0.0, 0.8333, 0.1176], ["N", 1.0, 0.3333, 0.1176], ["Ga", 0.1667, 0.6667, 0.157], ["Ga", 0.3333, 1.0, 0.157], ["Ga", 0.1667, 0.1667, 0.157], ["Ga", 0.3333, 0.5, 0.157], ["Ga", 0.5, 0.8333, 0.157], ["Ga", 0.5, 0.3333, 0.157], ["Ga", 0.6667, 0.6667, 0.157], ["Ga", 0.8333, 1.0, 0.157], ["Ga", 0.6667, 0.1667, 0.157], ["Ga", 0.8333, 0.5, 0.157], ["Ga", 0.0, 0.8333, 0.157], ["Ga", 1.0, 0.3333, 0.157], ["N", 0.0, 0.5, 0.1699], ["N", 0.1667, 0.8333, 0.1699], ["N", 0.0, 0.0, 0.1699], ["N", 0.1667, 0.3333, 0.1699], ["N", 0.3333, 0.6667, 0.1699], ["N", 0.3333, 0.1667, 0.1699], ["N", 0.5, 0.5, 0.1699], ["N", 0.6667, 0.8333, 0.1699], ["N", 0.5, 0.0, 0.1699], ["N", 0.6667, 0.3333, 0.1699], ["N", 0.8333, 0.6667, 0.1699], ["N", 0.8333, 0.1667, 0.1699], ["Ga", 0.0, 0.5, 0.2093], ["Ga", 0.1667, 0.8333, 0.2093], ["Ga", 0.0, 0.0, 0.2093], ["Ga", 0.1667, 0.3333, 0.2093], ["Ga", 0.3333, 0.6667, 0.2093], ["Ga", 0.3333, 0.1667, 0.2093], ["Ga", 0.5, 0.5, 0.2093], ["Ga", 0.6667, 0.8333, 0.2093], ["Ga", 0.5, 0.0, 0.2093], ["Ga", 0.6667, 0.3333, 0.2093], ["Ga", 0.8333, 0.6667, 0.2093], ["Ga", 0.8333, 0.1667, 0.2093], ["N", 0.1667, 0.6667, 0.2222], ["N", 0.3333, 1.0, 0.2222], ["N", 0.1667, 0.1667, 0.2222], ["N", 0.3333, 0.5, 0.2222], ["N", 0.5, 0.8333, 0.2222], ["N", 0.5, 0.3333, 0.2222], ["N", 0.6667, 0.6667, 0.2222], ["N", 0.8333, 1.0, 0.2222], ["N", 0.6667, 0.1667, 0.2222], ["N", 0.8333, 0.5, 0.2222], ["N", 0.0, 0.8333, 0.2222], ["N", 1.0, 0.3333, 0.2222], ["H", 0.3333, 1.0, 0.2428], ["H", 0.1667, 0.1667, 0.2428], ["H", 0.3333, 0.5, 0.2428], ["H", 0.5, 0.8333, 0.2428], ["H", 0.6667, 0.6667, 0.2428], ["H", 0.6667, 0.1667, 0.2428], ["H", 0.8333, 0.5, 0.2428], ["H", 0.0, 0.8333, 0.2428], ["H", 1.0, 0.3333, 0.2428], ["Ca", 0.642, 0.1463, 0.6758], ["O", 0.7893, 0.6965, 0.7352], ["Si", 0.153, 0.6521, 0.9518], ["O", 0.2864, 0.6553, 0.741], ["Si", 0.2366, 0.0896, 0.7322], ["O", 0.3169, 0.0302, 0.7133], ["O", 0.6044, 0.0287, 0.7171], ["O", 0.0155, 0.5132, 0.9646], ["O", 0.9573, 0.7049, 0.9013], ["O", 0.7836, 0.9835, 0.7452], ["O", 0.8133, 0.1164, 0.8883], ["O", 0.686, 0.8489, 0.6014], ["Ca", 0.6536, 0.8794, 0.9137], ["O", 0.5343, 0.969, 0.8535], ["O", 0.7535, 0.074, 0.6472], ["Ca", 0.9916, 0.8458, 0.9354], ["Si", 0.9617, 0.2607, 0.7816], ["Ca", 0.2778, 0.5835, 0.8813], ["O", 0.2651, 0.4678, 0.6439], ["Ca", 0.4746, 0.3877, 0.9173], ["O", 0.9127, 0.1106, 0.798], ["O", 0.5306, 0.5268, 0.7216], ["O", 0.645, 0.6484, 0.9198], ["O", 0.0098, 0.1333, 0.6618], ["O", 0.3576, 0.6993, 0.8417], ["Ca", 0.6795, 0.992, 0.7847], ["O", 0.0353, 0.6702, 0.5891], ["Ca", 0.3842, 0.8574, 0.7108], ["O", 0.6196, 0.8323, 0.8213], ["O", 0.5174, 0.0286, 0.962], ["O", 0.0718, 0.2755, 0.7581], ["O", 0.1787, 0.4603, 0.705], ["Ca", 0.0944, 0.8652, 0.6896], ["Ca", 0.9317, 0.6442, 0.7586], ["O", 0.316, 0.2729, 0.8482], ["O", 0.0643, 0.1459, 0.8726], ["Ca", 0.7619, 0.3069, 0.7337], ["O", 0.022, 0.3816, 0.8044], ["O", 0.8749, 0.1691, 0.9643], ["O", 0.1546, 0.3917, 0.8539], ["Ca", 0.7242, 0.7004, 0.6909], ["O", 0.693, 0.3493, 0.6926], ["O", 0.0722, 0.012, 0.7214], ["O", 0.161, 0.3624, 0.6], ["Ca", 0.9214, 0.5076, 0.6871], ["O", 0.1403, 0.7894, 0.9616], ["O", 0.5665, 0.3838, 0.8753], ["Ca", 0.0183, 0.3315, 0.6407], ["O", 0.461, 0.1567, 0.8435], ["O", 0.0832, 0.5976, 0.8685], ["O", 0.8568, 0.1961, 0.7071], ["Ca", 0.3298, 0.4645, 0.7502], ["O", 0.968, 0.9808, 0.6018], ["Ca", 0.392, 0.5752, 0.6798], ["O", 0.927, 0.5821, 0.8037], ["O", 0.5546, 0.2036, 0.9202], ["Ca", 0.7747, 0.7044, 0.88], ["O", 0.15, 0.9121, 0.6471], ["Si", 0.6422, 0.5672, 0.7468], ["Si", 0.5618, 0.0946, 0.8329], ["Ca", 0.0735, 0.2254, 0.7124], ["O", 0.2982, 0.6672, 0.9623], ["O", 0.3479, 0.1554, 0.6024], ["Si", 0.9578, 0.737, 0.8149], ["O", 0.6644, 0.3072, 0.9653], ["Si", 0.9416, 0.0919, 0.896], ["Si", 0.006, 0.5919, 0.8959], ["O", 0.6539, 0.7994, 0.9616], ["Ca", 0.7381, 0.3712, 0.8002], ["O", 0.2242, 0.0544, 0.7645], ["O", 0.3845, 0.1789, 0.9615], ["O", 0.1565, 0.3099, 0.9652], ["O", 0.8508, 0.7153, 0.8391], ["Ca", 0.6887, 0.455, 0.6452], ["O", 0.7217, 0.2219, 0.8367], ["Ca", 0.9742, 0.9911, 0.7649], ["Si", 0.7542, 0.0352, 0.7173], ["Si", 0.8223, 0.8483, 0.6141], ["O", 0.2964, 0.2568, 0.726], ["O", 0.565, 0.7665, 0.8752], ["O", 0.5665, 0.4106, 0.8216], ["Si", 0.3106, 0.4919, 0.6131], ["O", 0.3398, 0.6475, 0.6021], ["Si", 0.0204, 0.1737, 0.9542], ["Ca", 0.1609, 0.0921, 0.6328], ["O", 0.8111, 0.6808, 0.9628], ["Ca", 0.9361, 0.2217, 0.8394], ["O", 0.8071, 0.2402, 0.7726], ["O", 0.9908, 0.5041, 0.7333], ["Ca", 0.6864, 0.2579, 0.8827], ["O", 0.629, 0.3098, 0.6018], ["O", 0.2988, 0.3819, 0.8947], ["O", 0.1372, 0.6283, 0.9192], ["Ca", 0.6582, 0.6535, 0.8106], ["O", 0.126, 0.8228, 0.819], ["O", 0.6938, 0.454, 0.7566], ["Si", 0.2133, 0.3008, 0.8681], ["O", 0.5538, 0.5149, 0.6671], ["O", 0.9062, 0.7946, 0.7892], ["Ca", 0.4867, 0.3375, 0.697], ["Ca", 0.0145, 0.6955, 0.6339], ["O", 0.8183, 0.7023, 0.6065], ["O", 0.8894, 0.6734, 0.6723], ["Ca", 0.8498, 0.3338, 0.9405], ["Si", 0.4834, 0.3189, 0.8473], ["O", 0.4655, 0.8007, 0.6726], ["Si", 0.4938, 0.1686, 0.6147], ["O", 0.022, 0.1898, 0.922], ["O", 0.8759, 0.4349, 0.9017], ["O", 0.5076, 0.1909, 0.6465], ["Si", 0.5225, 0.1713, 0.9517], ["O", 0.5295, 0.5127, 0.9635], ["O", 0.4986, 0.0281, 0.6035], ["O", 0.0131, 0.0273, 0.9633], ["O", 0.8185, 0.8725, 0.6462], ["O", 0.7811, 0.9473, 0.6921], ["Ca", 0.2926, 0.0241, 0.8045], ["Ca", 0.1329, 0.5959, 0.8251], ["Si", 0.8444, 0.0173, 0.6622], ["Si", 0.1514, 0.5751, 0.7214], ["O", 0.5167, 0.0489, 0.8022], ["O", 0.4412, 0.4753, 0.6022], ["O", 0.9214, 0.4582, 0.6437], ["Si", 0.5198, 0.8125, 0.8469], ["Ca", 0.5227, 0.863, 0.6315], ["O", 0.8797, 0.9288, 0.9042], ["Si", 0.6591, 0.6586, 0.9521], ["O", 0.1525, 0.6922, 0.7002], ["O", 0.5561, 0.5893, 0.771]]}, "structure_after_r2scan": {"lattice_angstrom": [[9.567, 5.524, 0.0], [-9.567, 5.524, 0.0], [0.0, 0.0, 49.628]], "sites_fractional": [["Ga", 0.0054, 0.5225, 0.5659], ["Ga", 0.1532, 0.8148, 0.5645], ["Ga", 0.9969, 0.9996, 0.5649], ["Ga", 0.1653, 0.3368, 0.5646], ["Ga", 0.3354, 0.6636, 0.5649], ["Ga", 0.33, 0.1642, 0.5658], ["Ga", 0.4948, 0.4968, 0.5664], ["Ga", 0.6641, 0.8313, 0.5646], ["Ga", 0.4936, 0.9988, 0.5667], ["Ga", 0.6602, 0.3327, 0.5658], ["Ga", 0.8389, 0.6703, 0.5693], ["Ga", 0.8304, 0.1691, 0.5591], ["N", 0.1768, 0.6655, 0.5495], ["N", 0.3237, 0.9918, 0.5535], ["N", 0.1634, 0.1668, 0.5533], ["N", 0.3326, 0.4985, 0.5509], ["N", 0.5001, 0.8364, 0.5533], ["N", 0.4947, 0.3309, 0.5522], ["N", 0.6659, 0.6641, 0.5536], ["N", 0.8318, 0.0023, 0.5517], ["N", 0.6612, 0.1653, 0.5525], ["N", 0.827, 0.4994, 0.5538], ["N", 0.996, 0.8345, 0.5521], ["N", 0.9965, 0.3416, 0.5539], ["Ga", 0.1686, 0.6668, 0.5118], ["Ga", 0.3314, 0.9983, 0.5138], ["Ga", 0.1669, 0.1666, 0.5135], ["Ga", 0.3343, 0.5007, 0.5127], ["Ga", 0.4994, 0.8336, 0.5136], ["Ga", 0.499, 0.3338, 0.5133], ["Ga", 0.6667, 0.6651, 0.5141], ["Ga", 0.8332, 0.9987, 0.5122], ["Ga", 0.664, 0.1665, 0.5126], ["Ga", 0.8321, 0.5007, 0.514], ["Ga", 0.9988, 0.8325, 0.5132], ["Ga", 0.0016, 0.3369, 0.513], ["N", 0.0, 0.5, 0.5001], ["N", 0.1667, 0.8333, 0.5001], ["N", 0.0, 0.0, 0.5001], ["N", 0.1667, 0.3333, 0.5001], ["N", 0.3333, 0.6667, 0.5001], ["N", 0.3333, 0.1667, 0.5001], ["N", 0.5, 0.5, 0.5001], ["N", 0.6667, 0.8333, 0.5001], ["N", 0.5, 0.0, 0.5001], ["N", 0.6667, 0.3333, 0.5001], ["N", 0.8333, 0.6667, 0.5001], ["N", 0.8333, 0.1667, 0.5001], ["Ga", 0.0, 0.5, 0.4607], ["Ga", 0.1667, 0.8333, 0.4607], ["Ga", 0.0, 0.0, 0.4607], ["Ga", 0.1667, 0.3333, 0.4607], ["Ga", 0.3333, 0.6667, 0.4607], ["Ga", 0.3333, 0.1667, 0.4607], ["Ga", 0.5, 0.5, 0.4607], ["Ga", 0.6667, 0.8333, 0.4607], ["Ga", 0.5, 0.0, 0.4607], ["Ga", 0.6667, 0.3333, 0.4607], ["Ga", 0.8333, 0.6667, 0.4607], ["Ga", 0.8333, 0.1667, 0.4607], ["N", 0.1667, 0.6667, 0.4478], ["N", 0.3333, 1.0, 0.4478], ["N", 0.1667, 0.1667, 0.4478], ["N", 0.3333, 0.5, 0.4478], ["N", 0.5, 0.8333, 0.4478], ["N", 0.5, 0.3333, 0.4478], ["N", 0.6667, 0.6667, 0.4478], ["N", 0.8333, 1.0, 0.4478], ["N", 0.6667, 0.1667, 0.4478], ["N", 0.8333, 0.5, 0.4478], ["N", 0.0, 0.8333, 0.4478], ["N", 1.0, 0.3333, 0.4478], ["Ga", 0.1667, 0.6667, 0.4084], ["Ga", 0.3333, 1.0, 0.4084], ["Ga", 0.1667, 0.1667, 0.4084], ["Ga", 0.3333, 0.5, 0.4084], ["Ga", 0.5, 0.8333, 0.4084], ["Ga", 0.5, 0.3333, 0.4084], ["Ga", 0.6667, 0.6667, 0.4084], ["Ga", 0.8333, 1.0, 0.4084], ["Ga", 0.6667, 0.1667, 0.4084], ["Ga", 0.8333, 0.5, 0.4084], ["Ga", 0.0, 0.8333, 0.4084], ["Ga", 1.0, 0.3333, 0.4084], ["N", 0.0, 0.5, 0.3955], ["N", 0.1667, 0.8333, 0.3955], ["N", 0.0, 0.0, 0.3955], ["N", 0.1667, 0.3333, 0.3955], ["N", 0.3333, 0.6667, 0.3955], ["N", 0.3333, 0.1667, 0.3955], ["N", 0.5, 0.5, 0.3955], ["N", 0.6667, 0.8333, 0.3955], ["N", 0.5, 0.0, 0.3955], ["N", 0.6667, 0.3333, 0.3955], ["N", 0.8333, 0.6667, 0.3955], ["N", 0.8333, 0.1667, 0.3955], ["Ga", 0.0, 0.5, 0.356], ["Ga", 0.1667, 0.8333, 0.356], ["Ga", 0.0, 0.0, 0.356], ["Ga", 0.1667, 0.3333, 0.356], ["Ga", 0.3333, 0.6667, 0.356], ["Ga", 0.3333, 0.1667, 0.356], ["Ga", 0.5, 0.5, 0.356], ["Ga", 0.6667, 0.8333, 0.356], ["Ga", 0.5, 0.0, 0.356], ["Ga", 0.6667, 0.3333, 0.356], ["Ga", 0.8333, 0.6667, 0.356], ["Ga", 0.8333, 0.1667, 0.356], ["N", 0.1667, 0.6667, 0.3431], ["N", 0.3333, 1.0, 0.3431], ["N", 0.1667, 0.1667, 0.3431], ["N", 0.3333, 0.5, 0.3431], ["N", 0.5, 0.8333, 0.3431], ["N", 0.5, 0.3333, 0.3431], ["N", 0.6667, 0.6667, 0.3431], ["N", 0.8333, 1.0, 0.3431], ["N", 0.6667, 0.1667, 0.3431], ["N", 0.8333, 0.5, 0.3431], ["N", 0.0, 0.8333, 0.3431], ["N", 1.0, 0.3333, 0.3431], ["H", 0.3333, 1.0, 0.3226], ["H", 0.1667, 0.1667, 0.3226], ["H", 0.3333, 0.5, 0.3226], ["H", 0.5, 0.8333, 0.3226], ["H", 0.6667, 0.6667, 0.3226], ["H", 0.6667, 0.1667, 0.3226], ["H", 0.8333, 0.5, 0.3226], ["H", 0.0, 0.8333, 0.3226], ["H", 1.0, 0.3333, 0.3226], ["Ga", 0.0037, 0.5013, 0.002], ["Ga", 0.1678, 0.8306, 0.9991], ["Ga", 0.0045, 0.0019, 0.0009], ["Ga", 0.1713, 0.3353, 0.0014], ["Ga", 0.3336, 0.6676, 0.999], ["Ga", 0.3397, 0.1689, 0.9983], ["Ga", 0.5034, 0.4997, 0.0004], ["Ga", 0.6675, 0.8326, 0.9992], ["Ga", 0.5033, 0.0013, 0.9987], ["Ga", 0.6695, 0.3335, 0.0018], ["Ga", 0.8333, 0.6683, 0.9999], ["Ga", 0.8378, 0.166, 0.0013], ["N", 0.1694, 0.6682, 0.014], ["N", 0.334, 0.9986, 0.0117], ["N", 0.1738, 0.1671, 0.0132], ["N", 0.3377, 0.5033, 0.0124], ["N", 0.5016, 0.8344, 0.0117], ["N", 0.5023, 0.3339, 0.0134], ["N", 0.6682, 0.6679, 0.0136], ["N", 0.8345, 0.9972, 0.013], ["N", 0.6709, 0.1653, 0.0135], ["N", 0.8358, 0.503, 0.0128], ["N", 0.0026, 0.8338, 0.0121], ["N", 0.0029, 0.3345, 0.014], ["Ga", 0.1676, 0.6675, 0.0526], ["Ga", 0.3333, 0.9999, 0.0514], ["Ga", 0.1684, 0.1667, 0.0522], ["Ga", 0.3342, 0.5011, 0.052], ["Ga", 0.5002, 0.8337, 0.0515], ["Ga", 0.4995, 0.3332, 0.0524], ["Ga", 0.6668, 0.667, 0.0524], ["Ga", 0.8329, 0.999, 0.0523], ["Ga", 0.6669, 0.1658, 0.0524], ["Ga", 0.8335, 0.5008, 0.0523], ["Ga", 0.0006, 0.8333, 0.0519], ["Ga", 0.0003, 0.3335, 0.0528], ["N", 0.0, 0.5, 0.0652], ["N", 0.1667, 0.8333, 0.0652], ["N", 0.0, 0.0, 0.0652], ["N", 0.1667, 0.3333, 0.0652], ["N", 0.3333, 0.6667, 0.0652], ["N", 0.3333, 0.1667, 0.0652], ["N", 0.5, 0.5, 0.0652], ["N", 0.6667, 0.8333, 0.0652], ["N", 0.5, 0.0, 0.0652], ["N", 0.6667, 0.3333, 0.0652], ["N", 0.8333, 0.6667, 0.0652], ["N", 0.8333, 0.1667, 0.0652], ["Ga", 0.0, 0.5, 0.1047], ["Ga", 0.1667, 0.8333, 0.1047], ["Ga", 0.0, 0.0, 0.1047], ["Ga", 0.1667, 0.3333, 0.1047], ["Ga", 0.3333, 0.6667, 0.1047], ["Ga", 0.3333, 0.1667, 0.1047], ["Ga", 0.5, 0.5, 0.1047], ["Ga", 0.6667, 0.8333, 0.1047], ["Ga", 0.5, 0.0, 0.1047], ["Ga", 0.6667, 0.3333, 0.1047], ["Ga", 0.8333, 0.6667, 0.1047], ["Ga", 0.8333, 0.1667, 0.1047], ["N", 0.1667, 0.6667, 0.1176], ["N", 0.3333, 1.0, 0.1176], ["N", 0.1667, 0.1667, 0.1176], ["N", 0.3333, 0.5, 0.1176], ["N", 0.5, 0.8333, 0.1176], ["N", 0.5, 0.3333, 0.1176], ["N", 0.6667, 0.6667, 0.1176], ["N", 0.8333, 1.0, 0.1176], ["N", 0.6667, 0.1667, 0.1176], ["N", 0.8333, 0.5, 0.1176], ["N", 0.0, 0.8333, 0.1176], ["N", 1.0, 0.3333, 0.1176], ["Ga", 0.1667, 0.6667, 0.157], ["Ga", 0.3333, 1.0, 0.157], ["Ga", 0.1667, 0.1667, 0.157], ["Ga", 0.3333, 0.5, 0.157], ["Ga", 0.5, 0.8333, 0.157], ["Ga", 0.5, 0.3333, 0.157], ["Ga", 0.6667, 0.6667, 0.157], ["Ga", 0.8333, 1.0, 0.157], ["Ga", 0.6667, 0.1667, 0.157], ["Ga", 0.8333, 0.5, 0.157], ["Ga", 0.0, 0.8333, 0.157], ["Ga", 1.0, 0.3333, 0.157], ["N", 0.0, 0.5, 0.1699], ["N", 0.1667, 0.8333, 0.1699], ["N", 0.0, 0.0, 0.1699], ["N", 0.1667, 0.3333, 0.1699], ["N", 0.3333, 0.6667, 0.1699], ["N", 0.3333, 0.1667, 0.1699], ["N", 0.5, 0.5, 0.1699], ["N", 0.6667, 0.8333, 0.1699], ["N", 0.5, 0.0, 0.1699], ["N", 0.6667, 0.3333, 0.1699], ["N", 0.8333, 0.6667, 0.1699], ["N", 0.8333, 0.1667, 0.1699], ["Ga", 0.0, 0.5, 0.2093], ["Ga", 0.1667, 0.8333, 0.2093], ["Ga", 0.0, 0.0, 0.2093], ["Ga", 0.1667, 0.3333, 0.2093], ["Ga", 0.3333, 0.6667, 0.2093], ["Ga", 0.3333, 0.1667, 0.2093], ["Ga", 0.5, 0.5, 0.2093], ["Ga", 0.6667, 0.8333, 0.2093], ["Ga", 0.5, 0.0, 0.2093], ["Ga", 0.6667, 0.3333, 0.2093], ["Ga", 0.8333, 0.6667, 0.2093], ["Ga", 0.8333, 0.1667, 0.2093], ["N", 0.1667, 0.6667, 0.2222], ["N", 0.3333, 1.0, 0.2222], ["N", 0.1667, 0.1667, 0.2222], ["N", 0.3333, 0.5, 0.2222], ["N", 0.5, 0.8333, 0.2222], ["N", 0.5, 0.3333, 0.2222], ["N", 0.6667, 0.6667, 0.2222], ["N", 0.8333, 1.0, 0.2222], ["N", 0.6667, 0.1667, 0.2222], ["N", 0.8333, 0.5, 0.2222], ["N", 0.0, 0.8333, 0.2222], ["N", 1.0, 0.3333, 0.2222], ["H", 0.3333, 1.0, 0.2428], ["H", 0.1667, 0.1667, 0.2428], ["H", 0.3333, 0.5, 0.2428], ["H", 0.5, 0.8333, 0.2428], ["H", 0.6667, 0.6667, 0.2428], ["H", 0.6667, 0.1667, 0.2428], ["H", 0.8333, 0.5, 0.2428], ["H", 0.0, 0.8333, 0.2428], ["H", 1.0, 0.3333, 0.2428], ["Ca", 0.6288, 0.1379, 0.6772], ["O", 0.789, 0.6905, 0.7345], ["Si", 0.1551, 0.6539, 0.9518], ["O", 0.2851, 0.6081, 0.7302], ["Si", 0.2316, 0.095, 0.7313], ["O", 0.3112, 0.033, 0.713], ["O", 0.5892, 0.0096, 0.7184], ["O", 0.0175, 0.5143, 0.9646], ["O", 0.9547, 0.6987, 0.9015], ["O", 0.7788, 0.9802, 0.7464], ["O", 0.8164, 0.1152, 0.8884], ["O", 0.6853, 0.8495, 0.6014], ["Ca", 0.66, 0.8799, 0.9109], ["O", 0.5412, 0.9758, 0.8534], ["O", 0.732, 0.057, 0.6487], ["Ca", 0.9933, 0.8467, 0.9341], ["Si", 0.9691, 0.27, 0.7816], ["Ca", 0.2893, 0.5942, 0.8798], ["O", 0.2786, 0.4731, 0.6444], ["Ca", 0.4787, 0.3948, 0.9182], ["O", 0.9226, 0.1211, 0.7983], ["O", 0.5306, 0.5115, 0.7225], ["O", 0.6486, 0.6545, 0.9198], ["O", 0.9983, 0.1327, 0.6627], ["O", 0.3602, 0.7103, 0.8397], ["Ca", 0.6866, 0.0065, 0.7857], ["O", 0.0393, 0.6722, 0.5899], ["Ca", 0.37, 0.8504, 0.7093], ["O", 0.6236, 0.8412, 0.8202], ["O", 0.5182, 0.0326, 0.962], ["O", 0.075, 0.2817, 0.7575], ["O", 0.1134, 0.4462, 0.6929], ["Ca", 0.0779, 0.8646, 0.6903], ["Ca", 0.9363, 0.6466, 0.7575], ["O", 0.3293, 0.2815, 0.8498], ["O", 0.073, 0.154, 0.8728], ["Ca", 0.7557, 0.3021, 0.7347], ["O", 0.0327, 0.3921, 0.8041], ["O", 0.878, 0.1705, 0.9645], ["O", 0.168, 0.4002, 0.8536], ["Ca", 0.7125, 0.6914, 0.6914], ["O", 0.6835, 0.3416, 0.6939], ["O", 0.0652, 0.0134, 0.7222], ["O", 0.1701, 0.3598, 0.6009], ["Ca", 0.9047, 0.5034, 0.6869], ["O", 0.1409, 0.7901, 0.9617], ["O", 0.5846, 0.4112, 0.8764], ["Ca", 0.039, 0.3593, 0.6486], ["O", 0.4851, 0.1761, 0.8484], ["O", 0.092, 0.605, 0.8686], ["O", 0.8393, 0.184, 0.7077], ["Ca", 0.3355, 0.4492, 0.752], ["O", 0.9673, 0.9806, 0.602], ["Ca", 0.3813, 0.5714, 0.6828], ["O", 0.9378, 0.5934, 0.8032], ["O", 0.5562, 0.21, 0.9201], ["Ca", 0.7682, 0.6823, 0.879], ["O", 0.1413, 0.9167, 0.6484], ["Si", 0.6448, 0.5616, 0.7471], ["Si", 0.5714, 0.1062, 0.834], ["Ca", 0.059, 0.2238, 0.712], ["O", 0.2994, 0.6687, 0.9628], ["O", 0.3434, 0.1532, 0.6027], ["Si", 0.9631, 0.7466, 0.814], ["O", 0.6683, 0.3103, 0.9652], ["Si", 0.9468, 0.0932, 0.8956], ["Si", 0.0117, 0.5925, 0.8959], ["O", 0.6564, 0.8039, 0.9619], ["Ca", 0.7478, 0.3805, 0.8007], ["O", 0.2313, 0.0746, 0.764], ["O", 0.3881, 0.1845, 0.9618], ["O", 0.1583, 0.3099, 0.9652], ["O", 0.8554, 0.7213, 0.8384], ["Ca", 0.6843, 0.4616, 0.6437], ["O", 0.7345, 0.2281, 0.8368], ["Ca", 0.9755, 0.9981, 0.7656], ["Si", 0.7418, 0.023, 0.7182], ["Si", 0.8213, 0.8489, 0.6144], ["O", 0.2848, 0.2594, 0.7229], ["O", 0.5603, 0.7641, 0.8736], ["O", 0.5769, 0.4206, 0.8225], ["Si", 0.3182, 0.4925, 0.6135], ["O", 0.3415, 0.6457, 0.602], ["Si", 0.0224, 0.1735, 0.9541], ["Ca", 0.1572, 0.0983, 0.6338], ["O", 0.8135, 0.6852, 0.9628], ["Ca", 0.9495, 0.2327, 0.8393], ["O", 0.8126, 0.2461, 0.7735], ["O", 0.9858, 0.493, 0.7341], ["Ca", 0.6907, 0.2617, 0.8827], ["O", 0.6244, 0.3068, 0.602], ["O", 0.3047, 0.3898, 0.8956], ["O", 0.1419, 0.632, 0.9193], ["Ca", 0.6653, 0.664, 0.8098], ["O", 0.131, 0.839, 0.8183], ["O", 0.7001, 0.4544, 0.7583], ["Si", 0.2228, 0.309, 0.8688], ["O", 0.5456, 0.5123, 0.6672], ["O", 0.9073, 0.7989, 0.7883], ["Ca", 0.4777, 0.3291, 0.695], ["Ca", 0.013, 0.6988, 0.6346], ["O", 0.8168, 0.7026, 0.6064], ["O", 0.8773, 0.6704, 0.6713], ["Ca", 0.8534, 0.334, 0.9402], ["Si", 0.4984, 0.3351, 0.849], ["O", 0.447, 0.7907, 0.6727], ["Si", 0.4893, 0.1659, 0.6152], ["O", 0.0248, 0.1895, 0.9221], ["O", 0.8851, 0.4334, 0.9014], ["O", 0.501, 0.1891, 0.6469], ["Si", 0.5251, 0.1759, 0.9515], ["O", 0.533, 0.5179, 0.9635], ["O", 0.4945, 0.0255, 0.6038], ["O", 0.0148, 0.027, 0.9634], ["O", 0.8163, 0.8719, 0.6464], ["O", 0.7736, 0.9382, 0.6929], ["Ca", 0.2973, 0.0411, 0.8041], ["Ca", 0.137, 0.6066, 0.8247], ["Si", 0.834, 0.0123, 0.663], ["Si", 0.1321, 0.5583, 0.717], ["O", 0.5199, 0.0666, 0.8034], ["O", 0.4518, 0.481, 0.6024], ["O", 0.9157, 0.4623, 0.6433], ["Si", 0.5223, 0.8191, 0.8456], ["Ca", 0.5186, 0.8568, 0.6327], ["O", 0.8866, 0.93, 0.9034], ["Si", 0.6622, 0.6645, 0.952], ["O", 0.1345, 0.697, 0.7036], ["O", 0.5587, 0.5862, 0.7711]]}, "definitions": "The barrier for holes is the channel's valence edge less the insulator's, and that for electrons is the insulator's conduction edge less the channel's. By our own rule, the glass's valence edge passes over one filled level for every 20 anions, which in oxides usually puts it 0.2 to 0.7 eV under the highest, and with nitrogen can put it further. Its conduction edge passes over up to as many empty levels that are spread over fewer than ten atoms.", "run_times": ["r²SCAN and HSE06 on the channel's crystal (4 atoms): 11 s on 16 vCPUs (Intel Xeon).", "melt, quench and vibrations of the glass with PET-MAD, 6 runs (113 atoms): 1,828 to 2,548 s each on 4 vCPUs (AMD EPYC).", "r²SCAN relaxation of the glass in the DFT code, 6 runs (113 atoms): 233 to 663 s each on 16 vCPUs (AMD EPYC, Intel Xeon).", "levels of the glass in the DFT code, once with HSE06 and twice with dielectric-dependent PBE0, 6 runs (113 atoms): 206 to 513 s each on 16 vCPUs (AMD EPYC, Intel Xeon).", "melt and quench of the insulator on the channel with PET-MAD, 10 runs (297 atoms): 826 to 1,990 s each on 16 vCPUs (AMD EPYC, Intel Xeon).", "r²SCAN relaxation of the stack in the DFT code, 10 runs (387 atoms): 422 to 897 s each on 16 vCPUs (Intel Xeon)."]}